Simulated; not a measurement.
{"formula": "Rb2CaSnO4", "space_group": "I-4", "property": "Mössbauer parameters", "of": {"nucleus": "119Sn"}, "method": {"name": "r²SCAN", "program": "dft", "known_error": "In our tests its isomer shifts missed 27 measured ones by 0.12 mm/s on average, and its splittings were typically a quarter off, and too large for tin(II)."}, "notes": ["The parameters are for atoms at rest. Velocities are for the γ ray of 23.87 keV. The splitting has the sign of eQVzz, for the excited level's tabulated quadrupole moment Q of −132 mb (Stone, IAEA, INDC(NDS)-0833, 2021).", "The isomer shift is against CaSnO₃ or SnO₂, from the density at the nucleus by a straight line that is fitted to the measured shifts of 27 sites. How well it ranks similar crystals hasn't been tested.", "Spin–orbit coupling is left out, which can move the gradients at and beside Sn. In our tests it moved some heavy elements' by next to nothing, and Bi's in Bi₂Se₃ by over half.", "The remaining notes are on the crystal's structure and ground state.", "The gap in r²SCAN is typically 20 to 30% too narrow, by our tests."], "values": {"sites": {"Sn": {"isomer_shift_mm_per_s": 0.56, "quadrupole_splitting_mm_per_s": -0.48, "Vzz_1e21_V_per_m2": 5.82, "asymmetry": 0, "Vzz_axis": "along c"}}}, "structure": {"cell": {"a": 6.218, "c": 8.441}, "sites": [["Rb", "2a", 0, 0, 0], ["Rb", "2c", 0, 0.5, 0.25], ["Ca", "2b", 0, 0, 0.5], ["Sn", "2d", 0, 0.5, 0.75], ["O", "8g", 0.1472, 0.2751, 0.6277]], "relaxed_in": "r²SCAN", "starting_structure": "a calculated one from the Alexandria database"}, "ground_state": {"method": "r²SCAN", "program": "dft", "energy_above_hull_meV_per_atom": 66, "magnetic_order": "none"}, "notes_on_the_results": {"notes": ["By Löwdin's projections, Sn's valence shell holds 0.89 s and 1.59 p electrons, of which the p orbital along the axis of Vzz holds 0.53 electrons, and the two across it 0.53 each on average. These counts move charge from anions to cations, so they compare only between sites with like neighbours, and to about 0.03 electron. In our tests an imbalance of under 0.2 electron followed the gradient poorly. In a few test crystals an s electron was worth about +3.6 mm/s of shift, and a p electron −0.4."]}, "run_times": {"this_property": ["r²SCAN single point with electric field gradients (8 atoms, 6×6×6 k-mesh): 15 s on 4 vCPUs (Intel Xeon).", "r²SCAN single point (8 atoms, 6×6×6 k-mesh): 19 s on 4 vCPUs (Intel Xeon).", "Together these used 2.3 vCPU-minutes."]}}